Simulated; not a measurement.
{"formula": "LiAlH4", "space_group": "P2_1/c", "property": "spin–orbit splittings at the band edges", "method": {"name": "r²SCAN with spin–orbit coupling", "program": "dft", "known_error": "In our tests on 11 semiconductors with no atom heavier than tellurium, r²SCAN's split-off energies were typically 5% under the measured ones (in Carrier and Wei, arXiv:cond-mat/0403409), while its gaps are usually too narrow, and its spin splittings have had only one test against measurement (Sakano et al., arXiv:1205.3005)."}, "notes": ["The bands, and so the gap, were made self-consistent with spin–orbit coupling, with no atom moved.", "The crystal has an inversion, which with time reversal keeps every level twofold, so no band's spins are split.", "Coordinates of k are in the reciprocal axes of the conventional cell.", "The remaining notes are on the crystal's structure and ground state.", "A real form can lie above another if it is made at high pressure or temperature. DFT can also misrank two forms, as r²SCAN puts rutile above anatase, and hcp Co above bcc.", "The gap in r²SCAN is typically 20 to 30% too narrow, by our tests."], "caution": "The crystal's structure or ground state is in some doubt; see the notes after the results.", "structure": {"cell": {"a": 4.81, "b": 7.787, "c": 7.768, "beta": 112.1}, "sites": [["Li", "4e", 0.0745, 0.0357, 0.3263], ["Al", "4e", 0.3586, 0.7017, 0.5684], ["H", "4e", 0.1424, 0.6287, 0.0222], ["H", "4e", 0.2571, 0.5817, 0.3857], ["H", "4e", 0.2982, 0.2365, 0.373], ["H", "4e", 0.3217, 0.599, 0.7391]], "relaxed_in": "r²SCAN", "starting_structure": "a measured one, of the deuterated compound, from the Crystallography Open Database"}, "values": {"r²SCAN_gap_without_the_coupling_eV": 5.14, "r²SCAN_gap_with_the_coupling_eV": 5.14, "valence_top_at": "near k = (0.21, 0, −0.08)", "conduction_bottom_at": "near k = (0.5, 0.48, 0)", "valence_spin_splitting_meV": 0, "valence_spin_splitting_coefficient_α_eV_Å": 0, "conduction_spin_splitting_meV": 0, "conduction_spin_splitting_coefficient_α_eV_Å": 0}, "ground_state": {"method": "r²SCAN", "program": "dft", "energy_above_hull_meV_per_atom": 28, "magnetic_order": "none"}, "notes_on_the_results": {"notes": ["Without the coupling, neither edge is a threefold level that lies clear of the other bands, so no split-off energy is given.", "The remaining notes are on the crystal's structure and ground state.", "The crystal lies 28 meV per atom above another structure of this formula, one from our own calculations in space group P2_1/c too but with its atoms arranged differently."]}, "run_times": {"this_property": ["r²SCAN+SOC single point with band energies (24 atoms, 45 k-points, with a search for the band edges over many further k-points): 8 s on 16 vCPUs (AMD EPYC)."]}}